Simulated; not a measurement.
{"formula": "RbLiPa2Te5", "space_group": "I4/mcm", "property": "magnetic ground state among collinear orders", "method": {"name": "r²SCAN+rVV10", "program": "dft", "known_error": "On compounds of Ce, Yb and the actinides in our tests, it told rightly whether a magnet has a net moment or is an antiferromagnet in 29 of 41, and gave moments to 30 of 43 that have no magnetic order. Its competing phases and elements may have used any of our builds. Put on one zero, their energies agreed within 0.13 meV per atom in nine of ten, but about one magnetic run in fifty ended in another state."}, "notes": ["The moments are spins alone, and a site's is that within a sphere whose radius is about 0.4 of its atom's shortest bond.", "A label such as Te1 counts that element's sites, in the structure's order.", "The values with spin–orbit coupling rest on a further run, with no atom moved and the spins started along c. All the others leave it out.", "The polarisation is averaged over about 0.1 eV.", "Few compounds of Pa have been made, so a missing competing phase is likelier than usual.", "A partly filled 5f shell has several states in r²SCAN, and a calculation can end in one that is up to 0.1 eV per atom above the lowest, with another gap and another ranking of the magnetic orders. In our tests, r²SCAN's volumes for metals with moments on uranium, plutonium or americium ran from 6% too small to 15% too large.", "r²SCAN+rVV10 can give a metal moments that are too large, or that the real one lacks, and can choose the wrong order."], "caution": "Some of these results are doubtful; see the notes after them.", "structure": {"cell": {"a": 8.448, "c": 15.975}, "sites": [["Rb", "4a", 0, 0, 0.25], ["Li", "4b", 0, 0.5, 0.25], ["Pa", "8h", 0.1516, 0.6516, 0], ["Te", "4c", 0, 0, 0], ["Te", "16l", 0.15, 0.65, 0.3748]], "relaxed_in": "r²SCAN+rVV10", "starting_structure": "a calculated one from the Alexandria database"}, "values": {"magnetic_order": "ferromagnetic", "kind_of_order_is_decided_in_this_method": false, "net_moment_μB_per_formula_unit": 2.0, "magnetisation_T": 0.082, "site_moments_μB": {"Pa": 0.96, "Te1": -0.07, "Te2": -0.04}, "spin_polarisation_at_fermi_level_percent": 100, "whole_band_gap_of_the_insulating_spin_eV": 0.7, "with_spin_orbit": {"sizes_of_spin_moments_μB": {"Pa": 0.85}, "net_spin_moment_μB_per_formula_unit": 1.86}, "without_it_on_the_same_k_points": {"sizes_of_spin_moments_μB": {"Pa": 0.96}, "net_spin_moment_μB_per_formula_unit": 2.0}, "list_of_orders": [{"order": "spins opposed in none of the Pa–Pa pairs at 3.62 Å, none at 4.54 Å, none at 6.42 Å and all at 8.33 Å", "energy_meV_per_magnetic_atom": 0.0}, {"order": "parallel spins", "energy_meV_per_magnetic_atom": 0}, {"order": "spins opposed in none of the Pa–Pa pairs at 3.62 Å, half at 4.54 Å, all at 6.42 Å and half at 8.33 Å", "energy_meV_per_magnetic_atom": 17.3}, {"order": "spins opposed in none of the Pa–Pa pairs at 3.62 Å, all at 4.54 Å, none at 6.42 Å and all at 8.33 Å", "energy_meV_per_magnetic_atom": 24}]}, "ground_state": {"method": "r²SCAN+rVV10", "program": "dft", "energy_above_hull_meV_per_atom": 13}, "notes_on_the_results": {"notes": ["By their coarse meshes of k-points, the list's energies can be several meV off.", "The moments on protactinium are the spins alone, without the orbital moment, which opposes the spin and is usually as large or larger. The real moments on protactinium, and their order, may be quite different, and in many such metals they vanish.", "The magnetic order is undecided, since the lowest states are too close to rank with confidence. One of them has opposed spins and no net moment, and the values are for another. The pairs that Te bridges at over 140° are Pa–Te–Pa at 6.42 Å (180°).", "No state is clearly lower than this one, of those found from 11 collinear starts. The list's distances and energies, per Pa, are from rougher runs with fewer k-points, on the structure relaxed from parallel spins. With the full k-points, and relaxed only where that promised a gain, the best other state lies 0.1 meV per Pa lower. That is so slight that parallel spins are shown by convention. The list leaves out further states, from +24 up.", "It is a half-metal, with its gap in the minority spin. DFT can miss strong correlation in the 5f bands of protactinium, so the real states at the Fermi level may be quite different.", "Spin–orbit coupling takes the ground state's density of states at the Fermi level from 0.26 to 0.46 per eV per atom."]}}